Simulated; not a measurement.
{"formula": "CsCdInAs2", "space_group": "C2/m", "property": "relaxed structure and formation energy", "method": {"name": "r²SCAN+rVV10", "program": "dft"}, "notes": ["A learned potential took the relaxation's first steps, and DFT finished it. No distortion of lower symmetry was looked for, except any that an order of spins or orbitals brings, so the crystal may be unstable against one.", "The hull is built from a list of measured and predicted phases of these elements, in the same method. Most of those were relaxed by a learned potential and then loosely by DFT, which in a few left the potential's cell as it was.", "A label such as As1 counts that element's sites, in the structure's order.", "The formation energy is relative to bcc Cs, hcp Cd, fcc In and grey As.", "Our list of phases has no other structure of this formula, so none was compared."], "caution": "Some of these results are doubtful; see the notes after them.", "structure": {"cell": {"a": 14.205, "b": 4.439, "c": 10.431, "beta": 98.78}, "sites": [["Cs", "4i", 0.1554, 0, 0.1635], ["Cd", "4i", 0.1782, 0, 0.5731], ["In", "4i", 0.4499, 0, 0.3167], ["As", "4i", 0.1196, 0, 0.8093], ["As", "4i", 0.3725, 0, 0.5625]], "relaxed_in": "r²SCAN+rVV10", "before_relaxation": {"source": "a calculated one from the Alexandria database", "space_group": "C2/m", "cell": {"a": 14.52, "b": 4.523, "c": 10.571, "beta": 98.94}, "sites": [["Cs", "4i", 0.1558, 0, 0.1646], ["Cd", "4i", 0.1775, 0, 0.573], ["In", "4i", 0.4505, 0, 0.3176], ["As", "4i", 0.1188, 0, 0.8083], ["As", "4i", 0.3719, 0, 0.5622]]}}, "values": {"formation_energy_eV_per_atom": -0.455, "energy_above_hull_meV_per_atom": 30, "cohesive_energy_eV_per_atom": 2.63, "band_gap_eV": 0.58, "gap_is_direct": false, "least_direct_gap_eV": 0.62, "density_g_per_cm3": 5.21, "volume_Å3_per_atom": 32.5, "magnetic_order": "none", "dimensions_of_bonding": 3, "is_polar": false, "nearest_neighbours_Å": {"In–As": 2.64, "Cd–As": 2.67, "Cs–As": 3.65}, "neighbours": {"Cs": "6 As at 3.65 to 3.96 Å [distorted CsAs₆ trigonal prism]", "Cd": "4 As (2 at 2.67, 1 at 2.72 and 1 at 2.78 Å) and 2 In at 3.19 Å [CdAs₄ tetrahedron, angles 100 to 119°]", "In": "4 As (1 at 2.64, 2 at 2.69 and 1 at 2.94 Å) and 2 Cd at 3.19 Å [InAs₄, with angles of 92, 106, 111 and 119°]", "As1": "2 In at 2.69 Å, 1 Cd at 2.72 Å and 4 Cs (1 at 3.65, 2 at 3.87 and 1 at 3.96 Å)", "As2": "2 In at 2.64 and 2.94 Å, 3 Cd (2 at 2.67 and 1 at 2.78 Å) and 2 Cs at 3.69 Å"}, "shortest_distances_of_other_pairs_Å": {"Cd–Cd": 3.52, "In–In": 3.87}, "lowest_mixture_of_other_formulas": [{"formula": "CsCdAs", "space_group": "P4/nmm", "share_of_atoms": 0.6, "formation_energy_eV_per_atom": -0.568, "structure_is_by_analogy": true}, {"formula": "InAs", "space_group": "F-43m", "share_of_atoms": 0.4, "formation_energy_eV_per_atom": -0.36, "structure_is_from": "the Materials Project"}], "energy_above_that_mixture_meV_per_atom": 30}, "notes_on_the_results": {"notes": ["With a gap as narrow as this crystal's, r²SCAN+rVV10 can put the wrong valley lowest, as it does in Ge.", "Through its 4 As, Cd shares edges with 2 Cd and 2 In, and corners with 2 Cd (Cd–As–Cd 112°) and 4 In. Through its 4 As, In shares edges with 2 Cd and 1 In, and corners with 4 Cd and 2 In (In–As–In 111°). That count leaves out Cs.", "No moments survive from a start with parallel spins.", "The band gap is indirect, from the zone-boundary point k = (0, 0, 0.5) to Γ. The least direct gap lies at Γ. Here k is in the reciprocal axes of the conventional cell.", "At its size, the gap in r²SCAN+rVV10 is typically 20 to 40% too narrow, by our tests, and can be under half the real one."], "on_the_method": {"known_error": "On compounds with a large volume per atom in our tests, it missed measured formation enthalpies by 0.06 eV per atom and volumes by 1.7% on average. Its competing phases and elements may have used any of our builds. Put on one zero, their energies agreed within 0.13 meV per atom in nine of ten, but about one magnetic run in fifty ended in another state."}}, "run_times": {"relaxation_and_ground_state": ["The learned potential PET-MAD, first guess at the structure, which DFT may not use (10 atoms): 16 s on 4 vCPUs (Intel Xeon).", "r²SCAN+rVV10 single point (10 atoms, 30 k-points, spin-polarised): 31 s on 4 vCPUs (Intel Xeon).", "r²SCAN+rVV10 single point, 2 runs (10 atoms): 10 s (120 k-points) and 13 s (192 k-points) on 16 vCPUs (Intel Xeon).", "r²SCAN+rVV10 relaxation (10 atoms, 60 k-points, 5 steps): 9 s on 16 vCPUs (Intel Xeon).", "r²SCAN+rVV10 single point with band energies, 2 runs (10 atoms, 80 k-points): 12 s (bands at 43 k-points) and 19 s (bands at 133 k-points) on 16 vCPUs (Intel Xeon).", "r²SCAN+rVV10 single point with band energies, 2 runs (10 atoms, 80 k-points, bands at 10 k-points): 25 to 26 s each on 4 vCPUs (Intel Xeon).", "Together these used 23 vCPU-minutes."]}}